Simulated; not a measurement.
{"formula": "Gd2GeBr2", "space_group": "P-3m1", "property": "band gap", "method": {"name": "HSE06, without phonons or spin–orbit coupling", "program": "dft", "known_error": "In our tests on 27 semiconductors to which it gave under 1 eV, HSE06 missed the measured gap by 0.2 eV on average."}, "notes": ["Whether the gap is direct is judged in the zone of the magnetic cell, which is twice as large as the crystal's primitive cell and folds its bands.", "HSE06 with spin–orbit coupling isn't set up here for magnets.", "The remaining notes are on the crystal's structure and ground state.", "r²SCAN+rVV10 can choose the wrong magnetic order, or give one to a crystal that really has none."], "structure": {"cell": {"a": 4.165, "c": 9.822}, "sites": [["Gd", "2d", "1/3", "2/3", 0.1644], ["Ge", "1a", 0, 0, 0], ["Br", "2d", "1/3", "2/3", 0.6574]], "relaxed_in": "r²SCAN+rVV10", "starting_structure": "a calculated one from the Materials Project"}, "values": {"band_gap_eV": 0.48, "gap_type": "direct", "least_direct_gap_eV": 0.48, "band_gap_with_spin_orbit_eV": null}, "ground_state": {"method": "r²SCAN+rVV10", "program": "dft", "energy_above_hull_meV_per_atom": 0, "band_gap_eV": 0.33, "magnetic_order": "antiferromagnetic"}, "run_times": {"this_property": ["HSE06 single point with band energies, 2 runs (10 atoms, 30 k-points, bands at 6 k-points, spin-polarised): 54 to 58 s each on 16 vCPUs (AMD EPYC).", "PBEsol+U single point, 2 runs (10 atoms, 8 k-points, spin-polarised): 5 s each on 4 vCPUs.", "PBEsol+U search for the lowest filling of the orbitals (10 atoms, 8 k-points, spin-polarised, light settings): 21 s on 4 vCPUs (Intel Xeon 6975P-C).", "Together these used 32 vCPU-minutes."]}}